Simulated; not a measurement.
{"formula": "YAu4Ga", "space_group": "P2/m", "property": "optical response and colour of a metal", "method": {"name": "r²SCAN", "program": "dft", "known_error": "In our tests on 21 metals, its reflectance near 633 nm missed the measured one by 4 percentage points in the median, but by 19 to 28 in copper, TiN and AuAl₂, and in an earlier test by 38 in VN."}, "notes": ["The spectrum is that of independent particles, without local fields or spin–orbit coupling. The free electrons' damping isn't calculated, but taken as 0.1 eV. The transitions between bands are smeared by 0.1 eV, and their lifetimes, which would smooth peaks and dips, are left out.", "A reflectance is a flat surface's at normal incidence, and the colour is that of its mirror reflection in daylight. They and ε are means over polarisations. The film is free-standing and has that mean ε, and the sunlight is AM1.5G. The sphere is far smaller than the wavelength, and a value for a range is a mean over photon energy.", "r²SCAN puts the filled d bands of Au too high, so any transitions from them begin too low, in a true metal by some tenths of an eV.", "The lowest plasmon is taken as the first energy at which ε₁ rises through zero with an ε₂ under 2, or under 5 if that zero is sharp. The strongest peak of energy loss can lie far higher. Over 8 eV ε₁ often grazes zero, so the plasmon can be many eV wide, and another zero could have counted. Its energy hasn't been tested against measurement."], "structure": {"cell": {"a": 3.678, "b": 3.696, "c": 8.712, "beta": 98.44}, "sites": [["Y", "1a", 0, 0, 0], ["Au", "2m", 0.0999, 0, 0.3466], ["Au", "2n", 0.4352, 0.5, 0.8177], ["Ga", "1h", 0.5, 0.5, 0.5]], "relaxed_in": "r²SCAN", "starting_structure": "a calculated one from the Alexandria database"}, "values": {"unscreened_plasma_energy_of_free_electrons_eV": 5.41, "least_unscreened_plasma_energy_over_polarisations_eV": 4.85, "polarisation_of_plasmon_and_onset": "in the direction in which the crystal conducts best", "lowest_plasmon_eV": 11.33, "interband_onset_eV": null, "reflectance_percent": {"450 nm": 60, "550 nm": 69, "633 nm": 71, "650 nm": 72}, "permittivity_at_633_nm": {"ε1": -15, "ε2": 18}, "interband_ε2": {"0.5 eV": 72, "0.75 eV": 66, "1 eV": 61, "1.25 eV": 45, "1.5 eV": 28, "2 eV": 17, "3 eV": 8.1, "5 eV": 6.5}, "plasmonic_quality_−ε1/ε2_at_633_nm": 0.87, "colour_CIELAB": {"L*": 86, "a*": -1, "b*": 8, "C*": 8}, "sunlight_absorbed_by_an_opaque_piece_percent": 29, "daylight_through_a_10_nm_film_percent": 27, "width_of_hyperbolic_range_eV": 0.0, "absorption_of_a_small_sphere_in_water_um2_per_um3": {"400 to 700 nm": 20, "700 to 1350 nm": 3.0}, "mean_interband_ε2_from_800_to_2500_nm": 54}, "ground_state": {"method": "r²SCAN", "program": "dft", "energy_above_hull_meV_per_atom": 105, "magnetic_order": "none"}, "notes_on_the_results": {"notes": ["The free electrons' plasma energy is 5.41 eV (5.9 at 49° from a, 5.5 along b and 4.9 at 40° from c). The plasmon is given for light polarised in the direction in which the crystal conducts best. That polarisation's ε₁ first rises through zero at 4.31 eV, but with an ε₂ of 5.2 that is too damped to count as a plasmon. The lowest zero that is sharp, or has little loss, is the plasmon at 11.33 eV.", "For light polarised in the direction in which the crystal conducts best, the ε₂ of the transitions between bands is already over 1 at 0.3 eV, the lowest energy that is looked at, so no onset is given. A clear window, in which it stays under 1 just above the plasmon, is looked for only where the plasmon lies under 5 eV.", "At 633 nm, by axis, ε is −20 + 18i at 40° from c, −16 + 17i along b and −9.3 + 19i at 31° from a. Depending on the polarisation, the reflectance runs from 65 to 76%, a contrast of 11 points.", "The absorption of a small sphere of it in water has no strong, clear peak between 0.5 and 5 eV, but rises to 65 μm² per μm³ by 5 eV. The sphere's plasmon needs ε₁ near −3.5 and a small ε₂.", "From 4.26 eV to 5.82 eV, ε₁ is negative for one polarisation and positive for another. But to count as hyperbolic it has to be larger in size than ε₂ in both, and no such range is 0.05 eV wide. Within that stretch it comes nearest at 5.00 eV, where ε is −1.2 + 6.7i at 12° from a and 1.2 + 6.6i at 20° from c."]}, "run_times": {"this_property": ["r²SCAN single point with independent-particle optics (6 atoms, 504 k-points, 252-point k-mesh for the optics, 91 bands, k·p interpolation between the k-points): 41 s on 4 vCPUs (AMD EPYC)."]}}